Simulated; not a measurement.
{"formula": "KH", "space_group": "Fm-3m", "property": "relaxed structure and ground state", "method": {"name": "BEEF-vdW", "program": "VASP 6.6.1", "in_general": "The crystal is relaxed with density functional theory in VASP, a plane-wave PAW code, using BEEF-vdW, a nonlocal van der Waals functional that was trained on molecules, solids and surfaces, with spin. DFT starts from a learned potential's guess (PET-MAD or PET-OMat) where that lies near the starting structure, and from the starting structure too where the guess goes far. A few collinear magnetic orders are tried wherever a moment survives, and the relaxation keeps the starting symmetry unless such an order lowers it. All this is at 0 K, for perfectly ordered crystals, without zero-point energy, spin–orbit coupling or a Hubbard U. VASP gives the energies, forces and stresses, and our own optimiser moves the atoms and the cell, with the stress corrected for the finite cutoff."}, "values": {"volume_Å3_per_atom": 23.84, "density_g_per_cm3": 1.4, "formation_energy_eV_per_atom": -0.255, "band_gap_eV": 3.69, "least_direct_gap_eV": 3.69, "magnetic_order": "none"}, "structure": {"cell": {"a": 5.756}, "sites": [["K", "4a", 0, 0, 0], ["H", "4b", 0.5, 0.5, 0.5]], "relaxed_in": "BEEF-vdW", "starting_structure": "a measured one from the Crystallography Open Database", "before_relaxation": {"space_group": "Fm-3m", "cell": {"a": 5.7}, "sites": [["K", "4a", 0, 0, 0], ["H", "4b", 0.5, 0.5, 0.5]]}}, "measured": ["Measured at an unlisted temperature: a = 5.700 Å (Wyckoff, Crystal Structures, volume 1, 1963; COD 9008653). The relaxed volume is 3.0% larger."], "notes_on_the_results": {"notes": ["Relaxed KH: space group Fm-3m, 2 atoms in the primitive cell, 23.84 Å³ per atom, 1.40 g/cm³", "Neighbours: K has 6 H at 2.88 Å [KH₆ octahedron]. H has 6 K at 2.88 Å.", "Formation energy: −0.255 eV per atom, from bcc K (space group Im-3m) and H₂ molecules.", "Magnetism: no moments survive from a start with parallel spins.", "Band gap (BEEF-vdW): 3.69 eV, direct, at L."]}, "run_times": {"this_calculation": ["VASP, BEEF-vdW single point (2 atoms, 5×5×5 k-mesh, spin-polarised, light settings): 11 s on 16 vCPUs (AMD EPYC).", "The learned potential PET-OMat, finite-difference Hessian to precondition DFT's relaxation, 2 runs (2 atoms): 7 to 9 s each on 4 vCPUs (Intel Xeon).", "VASP, BEEF-vdW relaxation, 2 runs (2 atoms, 3 steps): 26 s (5×5×5 k-mesh) and 4.2 min (432 k-points) on 16 vCPUs.", "VASP, BEEF-vdW single point with band energies (2 atoms, 6×6×6 k-mesh, bands at 64 k-points): 19 s on 16 vCPUs (Intel Xeon).", "Together these used 83 vCPU-minutes."]}}